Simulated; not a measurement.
{"formula": "Tl2CuNiF6", "space_group": "P4/mmm", "property": "relaxed structure and formation energy", "method": {"name": "r²SCAN+U (U = 2.4 eV on Ni)", "program": "our DFT code", "known_error": "On oxides and halides with a U in our tests, it missed measured formation enthalpies by 0.03 eV per atom and volumes by 1% on average. Its competing phases and elements may have used any of our builds. Put on one zero, their energies agreed within 0.13 meV per atom in nine of ten, but about one magnetic run in fifty ended in another state."}, "notes": ["A learned potential took the relaxation's first steps, and DFT finished it. No distortion of lower symmetry was looked for, except any that an order of spins or orbitals brings, so the crystal may be unstable against one.", "The values with spin–orbit coupling rest on a further run, with no atom moved and the spins started along c. All the others leave it out. In our tests on six compounds, our DFT code and VASP differed by 0.01 eV per atom on average in the coupling's effect on the formation energy.", "The hull is built from a list of measured and predicted phases of these elements, in the same method. Most of those were relaxed by a learned potential and then loosely by DFT, which in a few left the potential's cell as it was.", "The energies of the metals with a U, and of O₂, F₂ and Cl₂, each have a shift that is fitted to measured formation enthalpies.", "In our tests on fluorides of Cr and Co, the method favoured the metal's higher valence by about 0.2 eV per metal atom, which bears on the energy above the hull.", "A label such as F1 counts that element's sites, in the structure's order.", "The formation energy is relative to hcp Tl, fcc Cu, Ni's fitted energy and F₂'s fitted energy.", "Our list of phases has no other structure of this formula, so none was compared.", "Its gap is called direct or indirect in the zone of the magnetic cell, which is twice as large as the crystal's primitive cell and folds its bands.", "r²SCAN+U can choose the wrong magnetic order, or give one to a crystal that really has none."], "caution": "Some of these results are doubtful; see the notes after them.", "structure": {"cell": {"a": 4.001, "c": 8.611}, "sites": [["Tl", "2g", 0, 0, 0.2579], ["Cu", "1c", 0.5, 0.5, 0], ["Ni", "1d", 0.5, 0.5, 0.5], ["F", "2e", 0, 0.5, 0.5], ["F", "2f", 0, 0.5, 0], ["F", "2h", 0.5, 0.5, 0.2623]], "relaxed_in": "r²SCAN+U (U = 2.4 eV on Ni)", "before_relaxation": {"source": "a calculated one, made by putting other elements into a structure from the Materials Project or the Crystallography Open Database and relaxing it with the learned potential PET-OMat", "space_group": "P4/mmm", "cell": {"a": 4.153, "c": 8.315}, "sites": [["Tl", "2g", 0, 0, 0.2493], ["Cu", "1c", 0.5, 0.5, 0], ["Ni", "1d", 0.5, 0.5, 0.5], ["F", "2e", 0, 0.5, 0.5], ["F", "2f", 0, 0.5, 0], ["F", "2h", 0.5, 0.5, 0.2534]]}}, "values": {"formation_energy_eV_per_atom": -2.022, "energy_above_hull_meV_per_atom": 27, "band_gap_eV": 0.33, "gap_is_direct": false, "least_direct_gap_eV": 0.37, "density_g_per_cm3": 7.77, "volume_Å3_per_atom": 13.79, "magnetic_order": "antiferromagnetic", "kind_of_order_is_decided_in_this_method": false, "net_moment_μB_per_formula_unit": 0.0, "formation_energy_with_spin_orbit_eV_per_atom": -1.983, "band_gap_with_spin_orbit_eV": 0.33, "dimensions_of_bonding": 3, "is_polar": false, "nearest_neighbours_Å": {"Cu–F": 2.0, "Ni–F": 2.0, "Tl–F": 2.83}, "neighbours": {"Tl": "12 F (4 at 2.83, 4 at 2.89 and 4 at 2.99 Å) [TlF₁₂ cuboctahedron]", "Cu": "6 F (4 at 2.00 and 2 at 2.26 Å) [CuF₆ octahedron, uneven bonds]", "Ni": "6 F (4 at 2.00 and 2 at 2.05 Å) [NiF₆ octahedron]", "F1": "2 Ni at 2.00 Å (180° apart) and 4 Tl at 2.89 Å", "F2": "2 Cu at 2.00 Å (180° apart) and 4 Tl at 2.99 Å", "F3": "1 Ni at 2.05 Å, 1 Cu at 2.26 Å (Ni–F–Cu 180°) and 4 Tl at 2.83 Å"}, "shortest_distances_of_other_pairs_Å": {"Tl–Ni": 3.51, "Tl–Cu": 3.6}, "lowest_mixture_of_other_formulas": [{"formula": "TlCuF3", "space_group": "I4/mcm", "share_of_atoms": 0.5, "formation_energy_eV_per_atom": -1.922, "structure_is_from": "our own calculations"}, {"formula": "TlNiF3", "space_group": "Pm-3m", "share_of_atoms": 0.5, "formation_energy_eV_per_atom": -2.176, "structure_is_from": "the Materials Project"}], "energy_above_that_mixture_meV_per_atom": 27}, "notes_on_the_results": {"notes": ["Through its 12 F, Tl shares faces with 6 Tl, 4 Cu and 4 Ni, and corners with 12 Tl. Through its 6 F, Cu shares faces with 8 Tl, and corners with 4 Cu (Cu–F–Cu 180°) and 2 Ni. Through its 6 F, Ni shares faces with 8 Tl, and corners with 2 Cu and 4 Ni (Ni–F–Ni 180°).", "The magnetic order is undecided, since a last start reached a state below the one that is given, and no other orders were tried there.", "The gap depends on the order: in r²SCAN+U and on the same k-points, another state, with a net moment of 1.0 μB per formula unit, has no gap.", "Relaxed from bonds that are long and short in turn from ion to ion, which the starting structure's symmetry forbids, the crystal reaches a state with opposed spins that lies 70 meV per Cu or Ni atom below the state that is given, with a gap of about 1.3 eV. That shifts atoms by up to 0.19 Å, and the gain includes any tilts or other moves that come with it. So it would distort, and the values are the undistorted crystal's.", "Occupations of the d shells' natural orbitals, out of 1 for each spin, with U = 2.4 eV on Ni: Ni, majority 1.00 × 3, 0.99 × 2 and minority 1.00 × 3, 0.11, 0.10.", "The electrons with a U may settle in several states, and this is the lowest that a search found in this cell.", "Spin–orbit coupling changes the gap by at most a third, and on average narrows the direct gaps by under a third of the least one, so the bands are taken not to be inverted by it.", "The crystal has moments on Cu, which has no U, and in our tests on such compounds the gap in r²SCAN+U was typically a third of HSE06's."]}, "run_times": {"relaxation_and_ground_state": ["Our DFT code, r²SCAN+U single point, 23 runs: from 13 s (10 atoms, 192 k-points, light settings) to 65 s (20 atoms, 98 k-points, spin-polarised, light settings) on 4 vCPUs (Intel Xeon), summing to 11 min.", "Our DFT code, r²SCAN+U single point, 4 runs (20 atoms, spin-polarised, light settings): from 11 s to 19 s (both of those: 96 k-points) on 16 vCPUs (Intel Xeon), summing to 65 s.", "Our DFT code, r²SCAN+U search for the lowest filling of the orbitals, 3 runs (spin-polarised, light settings): from 10 s to 95 s (both of those: 20 atoms, 8 k-points) on 4 vCPUs (Intel Xeon), summing to 2.1 min.", "Our DFT code, r²SCAN+U relaxation, 11 runs (spin-polarised): from 9 s (20 atoms, 36 k-points, 2 steps) to 41 s (20 atoms, 150 k-points, 2 steps) on 16 vCPUs (Intel Xeon), summing to 4.8 min.", "Our DFT code, r²SCAN+U single point with band energies, 2 runs (20 atoms, 360 k-points, spin-polarised): 26 s (bands at 18 k-points) and 38 s (bands at 67 k-points) on 16 vCPUs (Intel Xeon).", "Our DFT code, r²SCAN+U single point with band energies (20 atoms, 36 k-points, bands at 12 k-points, spin-polarised): 29 s on 4 vCPUs (Intel Xeon).", "Our DFT code, r²SCAN+U+SOC single point with band energies, 2 runs (20 atoms, 36 k-points): 23 s (bands at 12 k-points) and 35 s (with a search for the band edges over many further k-points) on 16 vCPUs (Intel Xeon).", "Together these used 3.0 vCPU-hours."]}}